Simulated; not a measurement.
{"formula": "YFeNiGe2", "space_group": "I-4m2", "property": "altermagnetism and spin splitting", "method": {"name": "r²SCAN", "program": "dft", "known_error": "Its classing of a given order agreed with a second analysis for all 137 antiferromagnets in our tests, so it is as sure as the calculated order and structure."}, "notes": ["The remaining notes are on the crystal's structure and ground state.", "r²SCAN puts the magnetic metals Cr, Fe and Co too low in energy beside many of their compounds, so one that has been made can seem unstable, most of all where that element is among its competing phases.", "r²SCAN can give a metal moments that are too large, or that the real one lacks, and can choose the wrong order."], "structure": {"cell": {"a": 4.052, "c": 9.943}, "sites": [["Y", "2a", 0, 0, 0], ["Fe", "2c", 0, 0.5, 0.25], ["Ni", "2d", 0, 0.5, 0.75], ["Ge", "4e", 0, 0, 0.3719]], "relaxed_in": "r²SCAN", "starting_structure": "a calculated one from the Open Quantum Materials Database"}, "values": {"is_altermagnet": false, "largest_spin_moment_within_a_sphere_μB": 2.39}, "ground_state": {"method": "r²SCAN", "program": "dft", "energy_above_hull_meV_per_atom": 29, "magnetic_order": "antiferromagnetic"}, "notes_on_the_results": {"notes": ["In the calculated order, spins are opposed in all of the Fe–Fe pairs at 4.05 Å and in 1/3 at 5.74 Å. The real crystal's pattern can be another.", "It isn't an altermagnet, since a translation takes one spin's atoms to the other's, which makes the two spins' bands the same at every k-point. None of the orders that were searched is one."]}}